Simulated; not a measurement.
{"formula": "YGa4Al", "space_group": "Pmma", "property": "relaxed structure and formation energy", "method": {"name": "r²SCAN", "program": "dft", "known_error": "On alloys and other crystals with few anions or none in our tests, it missed measured formation enthalpies by 0.05 eV per atom and volumes by 1.5% on average. Its competing phases and elements may have used any of our builds. Put on one zero, their energies agreed within 0.13 meV per atom in nine of ten, but about one magnetic run in fifty ended in another state."}, "notes": ["A learned potential took the relaxation's first steps, and DFT finished it. No distortion of lower symmetry was looked for, except any that an order of spins or orbitals brings, so the crystal may be unstable against one.", "The hull is built from a list of measured and predicted phases of these elements, in the same method. Most of those were relaxed by a learned potential and then loosely by DFT, which in a few left the potential's cell as it was.", "In our tests the cohesive energies of 22 transition metals missed by 0.4 eV per atom on average, and a compound carries its elements' errors in proportion.", "The states at the Fermi level are averaged over about 0.1 eV.", "A label such as Ga1 counts that element's sites, in the structure's order.", "The formation energy is relative to hcp Y (ferromagnetic in r²SCAN, unlike the real metal; the moments lower that metal by about 40 meV per Y atom), α-Ga and fcc Al.", "Our list of phases has no other structure of this formula, so none was compared."], "values": {"formation_energy_eV_per_atom": -0.296, "energy_above_hull_meV_per_atom": 100, "cohesive_energy_eV_per_atom": 3.47, "band_gap_eV": 0.0, "states_at_fermi_level_per_eV_per_atom": 0.33, "unenhanced_sommerfeld_coefficient_mJ_per_K2_per_mol_of_atoms": 0.77, "density_g_per_cm3": 5.9, "volume_Å3_per_atom": 18.5, "magnetic_order": "none", "dimensions_of_bonding": 3, "is_polar": false, "nearest_neighbours_Å": {"Ga–Al": 2.7, "Ga–Ga": 2.73, "Y–Ga": 2.96}, "neighbours": {"Y": "11 Ga at 2.96 to 3.07 Å and 1 Al at 3.09 Å [cuboctahedron]", "Ga1": "4 Y at 2.96 Å and 8 Ga (4 at 2.99, 2 at 3.04 and 2 at 3.07 Å) [cuboctahedron]", "Ga2": "1 Al at 2.70 Å, 8 Ga (4 at 2.93 and 4 at 2.99 Å) and 3 Y (1 at 3.02 and 2 at 3.07 Å) [cuboctahedron]", "Ga3": "6 Ga at 2.73 to 3.22 Å, 4 Al (2 at 2.79 and 2 at 3.02 Å) and 2 Y at 3.05 Å [cuboctahedron]", "Al": "9 Ga (1 at 2.70, 4 at 2.79 and 4 at 3.02 Å), 2 Al at 3.08 Å and 1 Y at 3.09 Å [cuboctahedron]"}, "lowest_mixture_of_other_formulas": [{"formula": "YGa6", "space_group": "P4/nbm", "share_of_atoms": 0.467, "formation_energy_eV_per_atom": -0.345, "structure_is_from": "the Materials Project"}, {"formula": "Y3Ga8", "space_group": "C2/m", "share_of_atoms": 0.367, "formation_energy_eV_per_atom": -0.64, "structure_is_by_analogy": true}, {"formula": "Al", "share_of_atoms": 0.167}], "energy_above_that_mixture_meV_per_atom": 100}, "structure": {"cell": {"a": 6.132, "b": 4.112, "c": 8.807}, "sites": [["Y", "2e", 0.25, 0, 0.1673], ["Ga", "2b", 0, 0.5, 0], ["Ga", "2e", 0.25, 0, 0.8246], ["Ga", "4j", 0.0123, 0.5, 0.6546], ["Al", "2e", 0.25, 0, 0.5178]], "relaxed_in": "r²SCAN", "before_relaxation": {"source": "a calculated one from the Alexandria database", "space_group": "Pmma", "cell": {"a": 6.211, "b": 4.133, "c": 8.903}, "sites": [["Y", "2e", 0.25, 0, 0.1668], ["Ga", "2b", 0, 0.5, 0], ["Ga", "2e", 0.25, 0, 0.8234], ["Ga", "4j", 0.0124, 0.5, 0.6544], ["Al", "2e", 0.25, 0, 0.5144]]}}, "notes_on_the_results": {"notes": ["No moments survive from a start with parallel spins."]}, "run_times": {"relaxation_and_ground_state": ["The learned potential PET-MAD, first guess at the structure, which DFT may not use (12 atoms): 11 s on 4 vCPUs (AMD EPYC).", "r²SCAN single point, 4 runs (12 atoms): from 10 s (144 k-points, light settings) to 24 s (384 k-points) on 4 vCPUs (AMD EPYC), summing to 68 s.", "r²SCAN relaxation, 2 runs (12 atoms): 14 s (168 k-points, 6 steps) and 17 s (384 k-points, 9 steps) on 16 vCPUs (AMD EPYC).", "r²SCAN single point with band energies (12 atoms, 210 k-points, bands at 205 k-points): 10 s on 16 vCPUs (AMD EPYC).", "Together these used 16 vCPU-minutes."]}}